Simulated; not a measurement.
{"formula": "LaIr", "space_group": "Cmcm", "property": "orbital make-up of the electronic states", "method": {"name": "r²SCAN, with Löwdin's projections of the states", "program": "our DFT code", "known_error": "In our tests on 61 crystals, our DFT code and VASP agreed within 0.05 eV on a centre and 1 point on a share nine times in ten, but another choice of orbitals often changes a share by 10 to 60% of itself, and typically moves a centre by 0.1 eV, or by 0.3 for an early metal's d and 0.7 for a metal's p."}, "notes": ["Our DFT code projects the states on free atoms' orbitals, made orthogonal by Löwdin's method, and our own script averages over energy, so counts and shares are approximate.", "A shell's centre is the mean energy of the middle 80% of its filled states, over all its element's atoms, and its marks are the means around their 10% and 90% points. Its count includes its share of the bonds, so a formally empty shell has one too.", "Energies are from the Fermi level, and states are counted down to −12 eV, or −17 for La 5d. A shell may have gaps between its marks, so its centre is a mean and needn't be a level. Weight in a distant band can pull a mark far out, and the centre too.", "Densities of states are of both spins, and are converged to about 5%, except beside narrow peaks and in dips. Those at the Fermi level are averaged over about 0.1 eV, so beside a steep edge they take in its tail.", "The rest of the states lies in shells that aren't named, such as most elements' outer s, or in no orbital, as between the atoms. Most metals' empty p shells aren't projected on, so their neighbours' counts and shares take in part of that weight.", "The d shell of La is wide enough to take in part of the neighbours' states, so its weight in the filled states and at the Fermi level can be too high.", "The f shell of La is empty in the free atom, so its count is mixed in from other states, and its weight in the filled states and at the Fermi level depends much on the projection.", "These states are calculated without spin–orbit coupling, which would split Ir 5d."], "values": {"filled_shells": {"La 5d": {"electrons_per_atom": 2.1, "centre_eV": -2.27, "lower_mark_eV": -4.6, "upper_mark_eV": -0.6}, "La 4f": {"electrons_per_atom": 0.2, "centre_eV": -1.5, "lower_mark_eV": -3.2, "upper_mark_eV": -0.4}, "Ir 5d": {"electrons_per_atom": 8.1, "centre_eV": -2.02, "lower_mark_eV": -3.4, "upper_mark_eV": -0.7}}, "states_at_the_fermi_level_per_eV_per_atom": 0.2, "mean_states_per_eV_per_atom_in_ranges_from_the_fermi_level": {"−1.5 to 0 eV": 1.43, "−0.3 to 0 eV": 0.29, "0 to 0.3 eV": 0.25, "0 to 1.5 eV": 0.6}, "shares_at_the_fermi_level_percent": {"La 5d": 36, "Ir 5d": 33, "La 4f": 5, "the rest": 26}, "states_at_the_fermi_level_per_eV_per_atom_of_its_element": {"La 5d": 0.15, "La 4f": 0.019, "Ir 5d": 0.13}}, "structure": {"cell": {"a": 4.064, "b": 11.296, "c": 4.182}, "sites": [["La", "4c", 0, 0.1419, 0.25], ["Ir", "4c", 0, 0.418, 0.25]], "relaxed_in": "r²SCAN", "starting_structure": "a calculated one from the Alexandria database"}, "ground_state": {"method": "r²SCAN", "program": "our DFT code", "energy_above_hull_meV_per_atom": 61, "magnetic_order": "none"}, "notes_on_the_results": {"notes": ["Within 1.5 eV of the Fermi level the density of states, per eV and atom and averaged over about 0.1 eV, is highest (2.20) at −0.70 eV. It stays above half of that from −1.98 to −0.43 eV, which reaches beyond those 1.5 eV. Within 1.5 eV of the Fermi level it is lowest (0.16) at −0.05 eV.", "The remaining notes are on the crystal's structure and ground state.", "The crystal lies 61 meV per atom above another structure of this formula, one from Alexandria in space group P6_3/mmc."]}, "run_times": {"this_property": ["Our DFT code, r²SCAN single point with density of states (4 atoms, 9×9×9 k-mesh, 4,624-point k-mesh for the density of states): 27 s on 16 vCPUs (Intel Xeon)."]}}